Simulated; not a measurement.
{"formula": "Zr2AlSi", "space_group": "P2_1/m", "property": "optical response and colour of a metal", "method": {"name": "r²SCAN", "program": "dft", "known_error": "In our tests on 21 metals, its reflectance near 633 nm missed the measured one by 4 percentage points in the median, but by 19 to 28 in copper, TiN and AuAl₂, and in an earlier test by 38 in VN."}, "notes": ["The spectrum is that of independent particles, without local fields or spin–orbit coupling. The free electrons' damping isn't calculated, but taken as 0.1 eV. The transitions between bands are smeared by 0.1 eV, and their lifetimes, which would smooth peaks and dips, are left out.", "A reflectance is a flat surface's at normal incidence, and the colour is that of its mirror reflection in daylight. They and ε are means over polarisations. The film is free-standing and has that mean ε, and the sunlight is AM1.5G. The sphere is far smaller than the wavelength, and a value for a range is a mean over photon energy.", "The lowest plasmon is taken as the first energy at which ε₁ rises through zero with an ε₂ under 2, or under 5 if that zero is sharp. The strongest peak of energy loss can lie far higher. Over 8 eV ε₁ often grazes zero, so the plasmon can be many eV wide, and another zero could have counted. Its energy hasn't been tested against measurement."], "structure": {"cell": {"a": 5.445, "b": 3.822, "c": 7.702, "beta": 110.23}, "sites": [["Zr", "2e", 0.2012, 0.25, 0.4221], ["Zr", "2e", 0.7274, 0.25, 0.933], ["Al", "2e", 0.624, 0.25, 0.2887], ["Si", "2e", 0.1382, 0.25, 0.7916]], "relaxed_in": "r²SCAN", "starting_structure": "a calculated one from the Alexandria database"}, "values": {"unscreened_plasma_energy_of_free_electrons_eV": 3.55, "least_unscreened_plasma_energy_over_polarisations_eV": 2.62, "polarisation_of_plasmon_and_onset": "in the direction in which the crystal conducts best", "lowest_plasmon_eV": 16.74, "interband_onset_eV": null, "reflectance_percent": {"450 nm": 47, "550 nm": 47, "633 nm": 48, "650 nm": 48}, "permittivity_at_633_nm": {"ε1": 4.8, "ε2": 18}, "interband_ε2": {"0.5 eV": 28, "0.75 eV": 25, "1 eV": 21, "1.25 eV": 22, "1.5 eV": 21, "2 eV": 17, "3 eV": 14, "5 eV": 9.8}, "colour_CIELAB": {"L*": 74, "a*": 0, "b*": 1, "C*": 1}, "sunlight_absorbed_by_an_opaque_piece_percent": 49, "daylight_through_a_10_nm_film_percent": 26, "width_of_hyperbolic_range_eV": 0.0, "absorption_of_a_small_sphere_in_water_um2_per_um3": {"400 to 700 nm": 14, "700 to 1350 nm": 5.9}, "mean_interband_ε2_from_800_to_2500_nm": 23}, "ground_state": {"method": "r²SCAN", "program": "dft", "energy_above_hull_meV_per_atom": 23, "magnetic_order": "none"}, "notes_on_the_results": {"notes": ["The free electrons' plasma energy is 3.55 eV (4.7 along b, 3.0 nearly perpendicular to the bc plane and 2.6 at 9° from c). The plasmon is given for light polarised in the direction in which the crystal conducts best. That polarisation's ε₁ first rises through zero at 1.13 eV, but with an ε₂ of 15 that is too damped to count as a plasmon. The lowest zero that is sharp, or has little loss, is the plasmon at 16.74 eV.", "Up to 8 eV, the mean ε₂ of the transitions between bands has a local peak of 12 at 6.4 eV. For light polarised in the direction in which the crystal conducts best, the ε₂ of the transitions between bands is already over 1 at 0.3 eV, the lowest energy that is looked at, so no onset is given. A clear window, in which it stays under 1 just above the plasmon, is looked for only where the plasmon lies under 5 eV.", "At 633 nm, by axis, ε is 0.32 + 21i at 20° from a, 6.2 + 20i at 40° from c and 7.9 + 13i along b. Depending on the polarisation, the reflectance runs from 41 to 54%, a contrast of 13 points.", "The absorption of a small sphere of it in water has no strong, clear peak between 0.5 and 5 eV, but rises to 42 μm² per μm³ by 5 eV. The sphere's plasmon needs ε₁ near −3.5 and a small ε₂.", "From 5.29 eV to 5.95 eV, ε₁ is negative for one polarisation and positive for another, and that is the widest of several such stretches. But to count as hyperbolic it has to be larger in size than ε₂ in both, and no such range is 0.05 eV wide. Within that stretch it comes nearest at 5.72 eV, where ε is −0.61 + 10i along b and 2.4 + 11i at 33° from c."]}, "run_times": {"this_property": ["r²SCAN single point with independent-particle optics (8 atoms, 378 k-points, 189-point k-mesh for the optics, 97 bands, k·p interpolation between the k-points): 45 s on 4 vCPUs (AMD EPYC)."]}}